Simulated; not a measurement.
{"formula": "CsLuW2O8", "space_group": "P2/c", "property": "effective masses", "method": {"name": "r²SCAN without spin–orbit coupling or phonons, as the bare bands' conductivity masses, averaged over each edge's carriers at 300 K", "program": "The DFT code and BoltzTraP2 26.3.1"}, "notes": ["A carrier's mass is the harmonic mean over directions.", "The distance to the next band is the least at one k-point, among the states within 0.1 eV of the edge.", "Spin–orbit coupling on its heavy atoms can change the masses markedly.", "r²SCAN puts lutetium's filled 4f level too high, so it may form the valence top here or mix into it, where a real crystal's doesn't.", "Values are capped at 50 mₑ. A heavier mass is only rough, and the interpolation's noise can make it far too light.", "Coordinates of k are in the reciprocal axes of the conventional cell.", "The remaining notes are on the crystal's structure and ground state.", "In a wide-gap oxide of Ti, V, Nb, Ta, Mo or W, the gap in r²SCAN is typically 0 to 15% below the measured edge of absorption, by our tests."], "caution": "Some of these results are doubtful; see the notes after them.", "structure": {"cell": {"a": 9.58, "b": 5.103, "c": 7.36, "beta": 95.17}, "sites": [["Cs", "2e", 0, 0.0868, 0.25], ["Lu", "2f", 0.5, 0.0211, 0.25], ["W", "4g", 0.3121, 0.482, 0.4987], ["O", "4g", 0.145, 0.3913, 0.9573], ["O", "4g", 0.2959, 0.183, 0.6224], ["O", "4g", 0.3346, 0.3442, 0.2662], ["O", "4g", 0.4496, 0.2535, 0.9754]], "relaxed_in": "r²SCAN", "starting_structure": "a measured one from the Crystallography Open Database"}, "values": {"electron_mass_mₑ": 5.0, "electron_masses_by_direction_mₑ": {"at 4° from the normal to the ab plane": 3.2, "along b": 5.1, "at 4° from a": 12}, "electron_density_of_states_mass_mₑ": 5.2, "effective_density_of_conduction_states_at_300_K_per_cm3": 3e+20, "conduction_bottom_at": "Γ", "distance_to_the_next_conduction_band_eV": 0.16, "hole_mass_mₑ": 11, "hole_masses_by_direction_mₑ": {"along b": 6.6, "at 2° from c": 9.3, "at 2° from the normal to the bc plane": "over 50"}, "hole_density_of_states_mass_mₑ": 11, "effective_density_of_valence_states_at_300_K_per_cm3": 9.1e+20, "valence_top_at": "zone-boundary point k = (0.5, 0, 0)", "distance_to_the_next_valence_band_eV": 0.0}, "ground_state": {"method": "r²SCAN", "program": "dft", "energy_above_hull_meV_per_atom": 0, "magnetic_order": "none"}, "notes_on_the_results": {"notes": ["The valence band comes within 0.02 eV of its top at Γ too.", "Holes, whose edge lies at the zone-boundary point k = (0.5, 0, 0): 6.60 mₑ along b, 9.28 at 2° from c and 210 at 2° from the normal to the bc plane, with a harmonic mean of 11.4. Their band comes within 0.02 eV of that edge at Γ, where the gap counts as direct. Their density-of-states mass, with all bands and valleys, is 10.9 mₑ. At the edge's own wavevector, the next band lies 0.13 eV lower. Among the states within 0.1 eV of the edge, that vertical distance falls to zero."], "on_the_method": {"known_error": "We have no test on bands as narrow as its electrons' and holes', whose masses depend strongly on the functional, and whose real carriers often hop as small polarons."}}, "run_times": {"this_property": ["r²SCAN single point with band energies, 5 runs (24 atoms, 32 k-points): from 14 s (bands at 50 k-points) to 38 s (bands at 320 k-points) on 16 vCPUs (AMD EPYC), summing to 2.3 min.", "r²SCAN single point with band energies (24 atoms, 32 k-points, bands at 1 k-point): 18 s on 4 vCPUs (AMD EPYC).", "BoltzTraP2, band interpolation and Boltzmann transport (24 atoms, 11 bands, 557 irreducible k-points): 7 s on 4 vCPUs (Intel Xeon).", "Together these used 39 vCPU-minutes."]}}